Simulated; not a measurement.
{"formula": "Ni2RhCu3", "space_group": "P2_1/m", "property": "electric field gradients and quadrupole couplings", "method": {"name": "r²SCAN", "program": "our DFT code", "known_error": "In our tests on 74 crystals, none a known magnet or with a U, 83 quadrupole couplings lay typically 10% from the measured ones, but small ones can be far off, and in four salts with nearly degenerate d orbitals Fe's Mössbauer splittings were mostly 1.6 to 3 times too large."}, "notes": ["The gradients are for atoms at rest. Vzz is the tensor's principal value of largest size. A coupling is the size of eQVzz/h, for the isotope's tabulated quadrupole moment Q (Stone, IAEA, INDC(NDS)-0833, 2021). A site's number counts its element's sites in the structure's order.", "The gradients are those of the magnetic state, whose order, uneven filling of the orbitals or slight distortion can give a site a gradient or an asymmetry that the structure's symmetry forbids. Where it makes a site's atoms differ, the largest is given. An NQR line leaves out the hyperfine field of that order, which would split it.", "The remaining notes are on the crystal's structure and ground state.", "r²SCAN can give a metal moments that are too large, or that the real one lacks, and can choose the wrong order."], "caution": "Some of these results are doubtful; see the notes after them.", "structure": {"cell": {"a": 6.032, "b": 2.537, "c": 9.349, "beta": 100.8}, "sites": [["Ni", "2e", 0.033, 0.25, 0.1183], ["Ni", "2e", 0.6408, 0.25, 0.4423], ["Rh", "2e", 0.2729, 0.25, 0.7812], ["Cu", "2e", 0.0446, 0.25, 0.3943], ["Cu", "2e", 0.6584, 0.25, 0.9665], ["Cu", "2e", 0.6682, 0.25, 0.7097]], "relaxed_in": "r²SCAN", "starting_structure": "a calculated one from the Alexandria database"}, "values": {"sites": {"Ni1": {"Vzz_1e21_V_per_m2": -1.87, "asymmetry": 0.24, "isotope": "61Ni", "quadrupole_coupling_size_MHz": 7.34, "highest_NQR_line_MHz": 3.7}, "Ni2": {"Vzz_1e21_V_per_m2": -2.74, "asymmetry": 0.43, "isotope": "61Ni", "quadrupole_coupling_size_MHz": 10.7, "highest_NQR_line_MHz": 5.53}, "Rh": {"Vzz_1e21_V_per_m2": 1.97, "asymmetry": 0.49}, "Cu1": {"Vzz_1e21_V_per_m2": -0.75, "asymmetry": 0.12, "Vzz_axis": "at 68° to its shortest bond (to Cu)", "isotope": "63Cu", "quadrupole_coupling_size_MHz": 4.01, "highest_NQR_line_MHz": 2.01}, "Cu2": {"Vzz_1e21_V_per_m2": -1.37, "asymmetry": 0.97, "Vzz_axis": "at 70° to its shortest bond (to Cu)", "isotope": "63Cu", "quadrupole_coupling_size_MHz": 7.31, "highest_NQR_line_MHz": 4.19}, "Cu3": {"Vzz_1e21_V_per_m2": -1.24, "asymmetry": 0.39, "Vzz_axis": "at 42° to its shortest bond (to Cu)", "isotope": "63Cu", "quadrupole_coupling_size_MHz": 6.62, "highest_NQR_line_MHz": 3.39}}}, "ground_state": {"method": "r²SCAN", "program": "our DFT code", "energy_above_hull_meV_per_atom": 94, "magnetic_order": "ferromagnetic"}, "notes_on_the_results": {"notes": ["By Löwdin's projections, Cu1's d orbitals hold 9.77 electrons, and dxy + dx²−y² − (dxz + dyz)/2 − dz² is +0.02, with z along the axis of Vzz; Cu2's d orbitals hold 9.76 electrons, and dxy + dx²−y² − (dxz + dyz)/2 − dz² is 0.00, with z along the axis of Vzz; Cu3's d orbitals hold 9.77 electrons, and dxy + dx²−y² − (dxz + dyz)/2 − dz² is +0.01, with z along the axis of Vzz. These counts move charge from anions to cations, so they compare only between sites with like neighbours, and to about 0.03 electron. A positive imbalance makes Vzz more positive, but uneven p orbitals, which aren't counted, often outweigh it.", "The gradient at Ni1 and Ni2 is less sure than the known error says. In our repeats of gradients over 0.3 × 10²¹ V/m² that passed our other checks, our DFT code's and VASP's sizes differed by over a quarter at 17 of 48 sites of Ni and 12 of 44 of Ir, against 4% of all others.", "At Ni1, Ni2 and Rh, a coarser mesh of k-points may change the gradient by up to a quarter, or by 0.04 × 10²¹ V/m² where it is small.", "Where the asymmetry is near 1, Vzz's sign and axis say little.", "The remaining notes are on the crystal's structure and ground state.", "The ground state leaves out spin–orbit coupling, which is strong on Rh, and can change or remove the moments, and with them the order and any gap."]}, "run_times": {"this_property": ["Our DFT code, r²SCAN single point with electric field gradients, 2 runs (12 atoms, spin-polarised): 91 s (624 k-points) and 4.0 min (1,404 k-points) on 16 vCPUs (Intel Xeon).", "Our DFT code, r²SCAN single point (12 atoms, 624 k-points, spin-polarised): 2.5 min on 16 vCPUs (Intel Xeon).", "Together these used 2.1 vCPU-hours."]}}